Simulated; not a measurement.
{"formula": "Cu2As2Se5", "space_group": "C2/m", "property": "phonon spectrum", "method": {"name": "harmonic phonons by finite displacements in r²SCAN+rVV10", "program": "The DFT code for the forces and phonopy 4.13 for the interpolation, with our own scripts for the force constants and sums", "known_error": "In our tests on crystals that r²SCAN makes metals without moments, the entropy at 298 K was typically 2% from the measured one and at worst 13% too low (13 crystals), the highest optical frequency at Γ, without any longitudinal shift, typically 4% and at worst 14% (14), and the zone's boundary wasn't tested."}, "notes": ["The force constants are from frozen waves at 6 distinct wavevectors, on a superlattice that is at least 7 Å across. The softest waves were calculated again with more k-points.", "The electrons are smeared by 0.15 eV, which weakens any anomaly that comes from the Fermi surface.", "The sums over the modes are given whether or not the crystal survives to each temperature, and leave out anharmonicity, thermal expansion and the electrons' part.", "The k-points can move a metal's low modes far: in our tests a denser mesh raised one by half in one metal, and made a large imaginary one real in another.", "An instability that the Fermi surface causes between the calculated wavevectors could be missed, as could a weak one to a uniform strain.", "The Debye temperature is that of a Debye spectrum with the same mean frequency, and can lie far from the usual one, which rests on the sound waves.", "Wavevectors q are in the reciprocal axes of the conventional cell."], "caution": "Some of these results are doubtful; see the notes after them.", "structure": {"cell": {"a": 18.546, "b": 3.514, "c": 6.452, "beta": 99.22}, "sites": [["Cu", "4i", 0.4055, 0, 0.0147], ["As", "4i", 0.0973, 0, 0.5198], ["Se", "2a", 0, 0, 0], ["Se", "4i", 0.1667, 0, 0.8663], ["Se", "4i", 0.3355, 0, 0.6316]], "relaxed_in": "r²SCAN+rVV10", "starting_structure": "a calculated one from the Alexandria database"}, "values": {"has_imaginary_modes": false, "highest_frequency_cm-1": 282, "optical_frequencies_at_gamma_cm-1": [27, 38, 55, 60, 60, 72, 81, 86, 96, 102, 103, 119, 133, 172, 200, 206, 208, 211, 212, 212, 244, 248, 279, 282], "frequencies_at_zone_boundary_cm-1": {"q = (1, 0, 0)": [18, 20, 20, 29, 36, 57, 61, 63, 64, 79, 86, 88, 103, 103, 118, 137, 171, 200, 206, 207, 210, 212, 213, 246, 247, 280, 282], "q = (0, 0, 1/2)": [24, 41, 43, 45, 50, 56, 67, 70, 76, 78, 86, 93, 97, 117, 122, 132, 161, 200, 204, 209, 210, 212, 213, 246, 251, 276, 279], "q = (1, 0, 1/2)": [28, 41, 42, 50, 54, 56, 57, 65, 77, 80, 87, 92, 101, 116, 125, 130, 159, 200, 205, 208, 210, 212, 213, 248, 249, 278, 279], "q = (1/2, 1/2, 1/2)": [37, 43, 49, 54, 59, 77, 77, 77, 84, 89, 91, 102, 108, 112, 122, 136, 154, 198, 206, 214, 216, 218, 222, 237, 238, 253, 254], "q = (1/2, 1/2, 0)": [43, 50, 52, 54, 69, 71, 86, 92, 93, 95, 106, 111, 114, 118, 125, 129, 132, 203, 213, 214, 217, 218, 218, 237, 237, 242, 248]}, "dispersion_cm-1": {"(ζ, 0, 0)": {"ζ = 0": [0, 0, 0, 27, 38, 55, 60, 60, 72, 81, 86, 96, 102, 103, 119, 133, 172, 201, 206, 208, 211, 212, 213, 244, 248, 279, 282], "ζ = 1/2*": [11, 12, 23, 25, 35, 55, 61, 62, 69, 80, 86, 92, 103, 103, 118, 135, 171, 200, 206, 208, 210, 212, 213, 245, 248, 280, 282], "ζ = 1": [18, 20, 20, 29, 36, 57, 61, 63, 64, 79, 86, 88, 103, 103, 118, 137, 171, 200, 206, 207, 210, 212, 213, 246, 247, 280, 282]}, "(0, ζ, 0)": {"ζ = 0": [0, 0, 0, 27, 38, 55, 60, 60, 72, 81, 86, 96, 102, 103, 119, 133, 172, 201, 206, 208, 211, 212, 213, 244, 248, 279, 282], "ζ = 1/2*": [43, 50, 52, 54, 69, 71, 86, 91, 93, 94, 106, 111, 114, 118, 125, 129, 132, 203, 213, 214, 217, 218, 218, 237, 237, 242, 248], "ζ = 1": [18, 20, 20, 29, 36, 57, 61, 63, 64, 79, 86, 88, 103, 103, 118, 137, 171, 200, 206, 207, 210, 212, 213, 246, 247, 280, 282]}, "(0, 0, ζ)": {"ζ = 0": [0, 0, 0, 27, 38, 55, 60, 60, 72, 81, 86, 96, 102, 103, 119, 133, 172, 201, 206, 208, 211, 212, 213, 244, 248, 279, 282], "ζ = 1/4*": [13, 27, 39, 45, 51, 55, 58, 62, 71, 79, 86, 89, 100, 118, 121, 130, 167, 200, 205, 209, 210, 212, 213, 245, 250, 278, 281], "ζ = 1/2": [24, 41, 43, 45, 50, 56, 67, 70, 76, 78, 86, 93, 97, 117, 122, 132, 161, 200, 204, 209, 210, 212, 213, 246, 251, 276, 279]}}, "density_of_states": {"bin_width_cm-1": 20, "percent_of_modes": [1, 6, 12, 9, 15, 8, 6, 4, 1, 0, 19, 6, 8, 3, 0]}, "mean_frequency_cm-1": 137, "mean_frequency_by_element_cm-1": {"Cu": 135, "As": 156, "Se": 130}, "debye_temperature_of_the_mean_frequency_K": 262, "widest_gap_cm-1": 26, "branch_groups": [{"branches": 17, "range_cm-1": [0, 172], "kinetic_energy_percent": {"Se": 61, "Cu": 21, "As": 17}}, {"branches": 6, "range_cm-1": [198, 224], "kinetic_energy_percent": {"Se": 43, "Cu": 40, "As": 17}}, {"branches": 4, "range_cm-1": [236, 282], "kinetic_energy_percent": {"As": 50, "Se": 49}}], "zero_point_energy_meV_per_atom": 25.4, "vibrational_free_energy_meV_per_atom": {"50 K": 24, "100 K": 17, "200 K": -8, "298 K": -46, "600 K": -203, "1000 K": -471}, "vibrational_entropy_J_per_K_mol_atoms": {"50 K": 7.4, "100 K": 17.3, "200 K": 31.5, "298 K": 40.8, "600 K": 57.8, "1000 K": 70.5}, "isochoric_heat_capacity_J_per_K_mol_atoms": {"50 K": 10.6, "100 K": 17.8, "200 K": 22.6, "298 K": 23.8, "600 K": 24.7, "1000 K": 24.8}, "isochoric_specific_heat_at_298_K_J_per_g_K": 0.319, "mean_on_site_force_constant_N_per_m": {"Cu": 84, "As": 142, "Se": 104}, "rms_displacement_along_one_axis_at_298_K_Å": null, "rms_displacement_along_one_axis_at_0_K_Å": null, "rms_displacement_by_axis_at_298_K_Å": null}, "ground_state": {"method": "r²SCAN+rVV10", "program": "dft", "energy_above_hull_meV_per_atom": 72, "magnetic_order": "none"}, "notes_on_the_results": {"notes": ["No mode is imaginary at the wavevectors that were calculated. Between them the interpolation dips to 9i cm⁻¹ in a few modes, which is probably its own error. Calculated directly at q = (1/6, 1/6, 0), where it gave 7i, the lowest mode is 25 cm⁻¹.", "The zone's boundary is listed only where a wave doubles the cell. The softest mode there has 51% of its kinetic energy on Se, 34% on As and 15% on Cu, and moves the atoms mostly along c. As moves furthest.", "The displacements are unsettled and may be far off, and the sums at 50 to 200 K are less sure than the rest, since they rest on the longest waves, which the interpolation makes too soft.", "The dispersion's lines are in the reciprocal axes of the conventional cell, and run from Γ up to the wave that doubles the primitive cell. A point with * is interpolated, which is least sure for the lowest branches, and can make a real mode imaginary. On a superlattice under 10 Å across, a low mode with * can be off by half or more, as one was in our test of HfVGe. Here the interpolation may well make the lowest modes too soft."]}, "run_times": {"this_property": ["r²SCAN+rVV10 single point, 135 runs: from 13 s (9 atoms, 288 k-points) to 6.1 min (54 atoms, 48 k-points) on 16 vCPUs, summing to 4.2 h.", "phonopy, phonon spectrum and thermal properties from given force constants (9 atoms): 2 s on 4 vCPUs (AMD EPYC).", "phonopy, phonon density of states from given force constants (9 atoms): 2 s on 4 vCPUs (Intel Xeon).", "phonopy, phonon dispersion from given force constants (9 atoms): 2 s on 4 vCPUs (Intel Xeon).", "Together these used 67 vCPU-hours."]}}